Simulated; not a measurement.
{"formula": "CoCO3", "space_group": "R-3c", "property": "relaxed structure and ground state", "method": {"name": "BEEF-vdW", "program": "VASP 6.6.1", "in_general": "The crystal is relaxed with density functional theory in VASP, a plane-wave PAW code, using BEEF-vdW, a nonlocal van der Waals functional that was trained on molecules, solids and surfaces, with spin. DFT starts from a learned potential's guess (PET-MAD or PET-OMat) where that lies near the starting structure, and from the starting structure too where the guess goes far. A few collinear magnetic orders are tried wherever a moment survives, and the relaxation keeps the starting symmetry unless such an order lowers it. All this is at 0 K, for perfectly ordered crystals, without zero-point energy, spin–orbit coupling or a Hubbard U. VASP gives the energies, forces and stresses, and our own optimiser moves the atoms and the cell, with the stress corrected for the finite cutoff."}, "values": {"volume_Å3_per_atom": 9.78, "density_g_per_cm3": 4.04, "formation_energy_eV_per_atom": -1.126, "band_gap_eV": 0.78, "least_direct_gap_eV": 0.92, "magnetic_order": "antiferromagnetic", "net_spin_moment_μB_per_formula_unit": 0.0, "largest_atomic_spin_moment_μB": 2.54}, "structure": {"cell": {"a": 4.723, "c": 15.194}, "sites": [["Co", "6b", 0, 0, 0], ["C", "6a", 0, 0, 0.25], ["O", "18e", 0.2741, 0, 0.25]], "relaxed_in": "BEEF-vdW", "starting_structure": "a measured one from the Crystallography Open Database", "before_relaxation": {"space_group": "R-3c", "cell": {"a": 4.662, "c": 14.963}, "sites": [["Co", "6b", 0, 0, 0], ["C", "6a", 0, 0, 0.25], ["O", "18e", 0.2766, 0, 0.25]]}}, "measured": ["Measured at an unlisted temperature: a = 4.662 Å and c = 14.963 Å (Pertlik, Acta Crystallographica C, 1986; COD 9007713). The relaxed volume is 4.2% larger. In the measured cell, the relaxed fractional coordinates put every atom within 0.02 Å of its measured place."], "notes_on_the_results": {"notes": ["Relaxed CoCO₃: space group R-3c, 10 atoms in the primitive cell, 9.78 Å³ per atom, 4.04 g/cm³", "Neighbours: Co has 6 O at 2.14 Å [CoO₆ octahedron]. C has 3 O at 1.29 Å. O has 1 C at 1.29 Å and 2 Co at 2.14 Å. The shortest Co–Co distance is 3.72 Å.", "Formation energy: −1.126 eV per atom, from ferromagnetic hcp Co (space group P6_3/mmc), graphite (space group P6_3/mmc) and O₂ molecules.", "Magnetism: antiferromagnetic, with no net moment. Spins are opposed in all of the Co–Co pairs at 3.72 Å and in none at 4.72 Å. The spins form alternating (001) layers, 2.5 Å apart. The moments within atomic spheres, whose radii are about 0.4 of each atom's shortest bond and so grow with it, are Co ±2.54 μB.", "This is the lowest state found from seven collinear starts. On the structure relaxed from parallel spins, rougher runs with fewer k-points give the states these energies in meV per Co, by the share of Co–Co pairs that are opposed: this order (all at 3.72 Å and none at 4.72 Å), −18.4; 2/3 at 3.72 Å and 2/3 at 4.72 Å, −11.1; half at 3.72 Å and 2/3 at 4.72 Å, −10.2; 1/3 at 3.72 Å and 2/3 at 4.72 Å, −10.1; parallel, 0. With the full k-points, and relaxed only where that promised a gain, this state lies 18.3 meV per Co below parallel spins. Relaxing this order promised next to no gain, so its structure is the one to which the parallel start relaxed. The list leaves out further states, from −8.7 up.", "Band gap (BEEF-vdW): 0.78 eV, indirect, from the zone-boundary point k = (0, 0.5, 1) to the zone-boundary point k = (0, 0, 1.5). The least direct gap is 0.92 eV, at the zone-boundary point k = (0, 0.5, 1). Here k is in the reciprocal axes of the conventional cell."]}, "run_times": {"this_calculation": ["VASP, BEEF-vdW single point, 8 runs (10 atoms): from 21 s (108 k-points, light settings) to 1.7 min (200 k-points, spin-polarised) on 16 vCPUs, summing to 7.1 min.", "VASP, BEEF-vdW single point, 4 runs (20 atoms, spin-polarised, light settings): from 56 s (49 k-points) to 3.2 min (54 k-points) on 32 vCPUs (AMD EPYC), summing to 8.8 min.", "The learned potential PET-OMat, finite-difference Hessian to precondition DFT's relaxation (10 atoms): 8 s on 4 vCPUs (AMD EPYC).", "VASP, BEEF-vdW relaxation (10 atoms, 100 k-points, spin-polarised, 4 steps): 4.0 min on 16 vCPUs (AMD EPYC).", "VASP, BEEF-vdW single point with band energies (10 atoms, 200 k-points, bands at 262 k-points, spin-polarised): 3.8 min on 16 vCPUs (Intel Xeon).", "Together these used 8.7 vCPU-hours."]}}